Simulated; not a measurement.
{"formula": "NiGa2O4", "space_group": "R3m", "property": "orbital make-up of the electronic states", "method": {"name": "r²SCAN+U (U = 2.4 eV on Ni), with Löwdin's projections of the states", "program": "our DFT code", "known_error": "In our tests on eleven compounds of Cr to Ni, VASP's U, which acts on other orbitals than our DFT code's, gave the d states 1 to 9 points more of the valence edge, in one made the lowest empty state another band's, and moved the d states' centre up by up to 0.4 eV and the anion's p down by up to 0.6 in the five where those were compared, while another choice of orbitals often changes a share by 10 to 60% of itself."}, "notes": ["Our DFT code projects the states on free atoms' orbitals, made orthogonal by Löwdin's method, and our own script averages over energy, so counts and shares are approximate.", "A shell's centre is the mean energy of the middle 80% of its filled states, over all its element's atoms, and its marks are the means around their 10% and 90% points. Its count includes its share of the bonds, so a formally empty shell has one too.", "What a shell has below the lowest energy that is counted, as in the 2s bands of N, O and F, is left out, so its count can be short.", "Energies are from the valence-band top, and states are counted down to −12 eV, or −17 for Ga 4s. A shell may have gaps between its marks, so its centre is a mean and needn't be a level. Weight in a distant band can pull a mark far out, and the centre too.", "The U lowers the filled states of the shell that it acts on and raises the empty ones, so these figures depend on its size.", "The shares of the highest filled and the lowest empty state are means over any states that are degenerate with them. Those within 0.3 eV can differ, since a flatter band nearby can outweigh that state.", "The remaining notes are on the crystal's structure and ground state.", "In our tests on oxides of divalent Mn or Ni, the gap in r²SCAN with a U was mostly too narrow, by up to 1.8 eV.", "r²SCAN+U can choose the wrong magnetic order, or give one to a crystal that really has none."], "caution": "Some of these results are doubtful; see the notes after them.", "structure": {"cell": {"a": 5.861, "c": 14.45}, "sites": [["Ni", "3a", 0, 0, 0], ["Ni", "3a", 0, 0, 0.3737], ["Ga", "3a", 0, 0, 0.6184], ["Ga", "9b", 0.1693, 0.8307, 0.83], ["O", "3a", 0, 0, 0.2366], ["O", "3a", 0, 0, 0.7524], ["O", "9b", 0.1551, 0.8449, 0.0893], ["O", "9b", 0.1754, 0.8246, 0.5753]], "relaxed_in": "r²SCAN+U (U = 2.4 eV on Ni)", "starting_structure": "a calculated one from the Alexandria database"}, "values": {"filled_shells": {"Ni 3d": {"electrons_per_atom": 8.2, "centre_eV": -2.76, "lower_mark_eV": -5.4, "upper_mark_eV": -0.9}, "Ga 4s": {"electrons_per_atom": 0.5, "centre_eV": -6.58, "lower_mark_eV": -7.8, "upper_mark_eV": -3.9}, "Ga 4p": {"electrons_per_atom": 0.7, "centre_eV": -4.63, "lower_mark_eV": -6.4, "upper_mark_eV": -2.4}, "O 2p": {"electrons_per_atom": 5.0, "centre_eV": -3.53, "lower_mark_eV": -6.4, "upper_mark_eV": -1.2}}, "shares_within_0.3_eV_of_the_valence_band_top_percent": {"O 2p": 55, "Ni 3d": 41, "Ga 4p": 1, "the rest": 3}, "shares_within_0.3_eV_of_the_conduction_band_bottom_percent": {"Ga 4s": 45, "Ga 4p": 6, "O 2p": 5, "the rest": 43}, "shares_of_the_highest_filled_state_percent": {"O 2p": 56, "Ni 3d": 41, "the rest": 3}, "shares_of_the_lowest_empty_state_percent": {"Ga 4s": 49, "Ga 4p": 3, "O 2p": 2, "the rest": 46}}, "ground_state": {"method": "r²SCAN+U", "program": "our DFT code", "energy_above_hull_meV_per_atom": 65, "magnetic_order": "antiferromagnetic"}, "notes_on_the_results": {"notes": ["The rest of the states lies in shells that aren't named, such as most elements' outer s, or in no orbital, as between the atoms. At the conduction-band bottom it is so large that the named shells are a poor description. Most metals' empty p shells aren't projected on, so their neighbours' counts and shares take in part of that weight.", "The remaining notes are on the crystal's structure and ground state.", "The crystal lies 65 meV per atom above another structure of this formula, one from OQMD in space group P4_122."]}, "run_times": {"this_property": ["Our DFT code, r²SCAN+U single point with density of states (28 atoms, 5×5×5 k-mesh, 11×11×11 k-mesh for the density of states, spin-polarised): 4.4 min on 16 vCPUs (AMD EPYC)."]}}